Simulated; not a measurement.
{"formula": "Bi2O2(SO4)", "space_group": "C2/c", "property": "refractive index and optical absorption", "method": {"name": "r²SCAN with spin–orbit coupling, by independent particles, with the shift that would give HSE06's gap without the coupling, and without excitons, local fields or phonons", "program": "dft", "known_error": "In our tests it missed 15 measured gaps of compounds of Tl, Pb or Bi by 0.4 eV on average, mostly too low, and eight refractive indices were 4% too high."}, "notes": ["Each transition is smeared by 0.1 eV, which limits how well an onset is placed.", "Local fields, which are strong in a molecule or a molecular ion, would lower the index most along its bonds, and can halve the birefringence.", "The remaining notes are on the crystal's structure and ground state.", "With spin–orbit coupling a gap in r²SCAN is usually too narrow, so it needn't be nearer the real one than the gap without."], "values": {"refractive_index_at_long_wavelengths": 2.22, "electronic_permittivity": 4.93, "refractive_index_at_589_nm": 2.31, "refractive_index_at_589_nm_by_polarisation": {"perpendicular to the bc plane": 2.23, "along b": 2.34, "along c": 2.35}, "birefringence_at_long_wavelengths": 0.11, "birefringence_at_589_nm": 0.128, "abbe_number": 19, "onset_of_direct_absorption_at_1_per_μm_eV": 3.9, "onset_above_band_gap_eV": 0.51, "onset_of_direct_absorption_at_10_per_μm_eV": 3.95, "direct_absorption_at_589_nm_per_μm": 0, "efficiency_of_an_ideal_solar_cell_0.5_μm_thick_by_direct_absorption_percent": 0.1}, "structure": {"cell": {"a": 14.228, "b": 4.229, "c": 8.189, "beta": 106.65}, "sites": [["Bi", "8f", 0.1678, -0.0116, 0.0835], ["S", "4e", 0, 0.45, 0.25], ["O", "8f", 0.0084, 0.2461, 0.4006], ["O", "8f", 0.09, 0.3559, 0.7825], ["O", "8f", 0.2481, 0.4734, 0.6221]], "relaxed_in": "r²SCAN", "starting_structure": "a calculated one from the Open Quantum Materials Database"}, "ground_state": {"method": "r²SCAN", "program": "dft", "energy_above_hull_meV_per_atom": 0, "magnetic_order": "none"}, "notes_on_the_results": {"notes": ["Every transition is moved up by 0.76 eV, which without the coupling would make the least direct gap 4.34 eV, as in HSE06. The coupling narrows r²SCAN's least direct gap by 0.45 eV, to 3.14 eV, which the shift makes 3.90 eV. It narrows r²SCAN's band gap by 0.65 eV, and the same change turns the 4.03 eV in HSE06 into 3.38 eV.", "All polarisations reach 1 per μm together, at 3.90 eV.", "Up to 11 eV, the mean ε₂, smoothed, has peaks of 7.1 at 5.4 eV, 5.9 at 7.2 eV and 5.6 at 8.3 eV.", "Without the coupling, by the same functional and shift, absorption would reach 1 per μm at 4.42 eV, which is 0.39 eV above its band gap of 4.03 eV; the spread between polarisations would be 0.27 eV; the index at 589 nm would be 2.22; the Abbe number would be 26.1; a film's efficiency would be 0.0%.", "The remaining notes are on the crystal's structure and ground state.", "Without spin–orbit coupling, a wide gap in r²SCAN of an oxide of Bi is typically within about 10% of the measured edge of absorption."]}, "run_times": {"this_property": ["r²SCAN single point (18 atoms, 36 k-points): 6 s on 4 vCPUs (AMD EPYC).", "HSE06 single point with band energies (18 atoms, 25 k-points, bands at 5 k-points): 37 s on 16 vCPUs (AMD EPYC).", "r²SCAN+SOC single point with band energies (18 atoms, 36 k-points, with a search for the band edges): 3.8 min on 16 vCPUs (AMD EPYC).", "r²SCAN+SOC single point with independent-particle optics (18 atoms, 60 k-points, 480-point k-mesh for the optics, 104 empty bands): 15 min on 16 vCPUs (Intel Xeon).", "r²SCAN single point with independent-particle optics (18 atoms, 60 k-points, 480-point k-mesh for the optics, 52 empty bands): 82 s on 16 vCPUs (Intel Xeon).", "r²SCAN single point with independent-particle optics (18 atoms, 80 k-points, 52 empty bands): 17 min on 4 vCPUs (Intel Xeon).", "Together these used 6.6 vCPU-hours."]}}